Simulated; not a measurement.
{"formula": "MnNi5Zn2", "space_group": "I4/mmm", "property": "relaxed structure and formation energy", "method": {"name": "r²SCAN", "program": "dft", "known_error": "On magnetic metals in our tests, it missed measured formation enthalpies by 0.08 eV per atom and volumes by 2% on average. Its competing phases and elements may have used any of our builds. Put on one zero, their energies agreed within 0.13 meV per atom in nine of ten, but about one magnetic run in fifty ended in another state."}, "notes": ["A learned potential took the relaxation's first steps, and DFT finished it. No distortion of lower symmetry was looked for, except any that an order of spins or orbitals brings, so the crystal may be unstable against one.", "The hull is built from a list of measured and predicted phases of these elements, in the same method. Most of those were relaxed by a learned potential and then loosely by DFT, which in a few left the potential's cell as it was.", "In our tests the cohesive energies of 22 transition metals missed by 0.4 eV per atom on average, and a compound carries its elements' errors in proportion.", "The states at the Fermi level are averaged over about 0.1 eV.", "A label such as Ni1 counts that element's sites, in the structure's order.", "The formation energy is relative to antiferromagnetic δ-Mn (lower in r²SCAN than its usual form), ferromagnetic fcc Ni and hcp Zn.", "Our list of phases has no other structure of this formula, so none was compared.", "r²SCAN can give a metal moments that are too large, or that the real one lacks, and can choose the wrong order."], "values": {"formation_energy_eV_per_atom": -0.191, "energy_above_hull_meV_per_atom": 38, "cohesive_energy_eV_per_atom": 3.87, "band_gap_eV": 0.0, "states_at_fermi_level_per_eV_per_atom": 0.54, "unenhanced_sommerfeld_coefficient_mJ_per_K2_per_mol_of_atoms": 1.28, "density_g_per_cm3": 8.72, "volume_Å3_per_atom": 11.41, "magnetic_order": "antiferromagnetic", "kind_of_order_is_decided_in_this_method": true, "net_moment_μB_per_formula_unit": 0.0, "dimensions_of_bonding": 3, "is_polar": false, "nearest_neighbours_Å": {"Mn–Ni": 2.49, "Ni–Ni": 2.49, "Ni–Zn": 2.51}, "neighbours": {"Mn": "12 Ni (8 at 2.49 and 4 at 2.58 Å) [cuboctahedron]", "Ni1": "8 Ni at 2.49 Å and 4 Mn at 2.58 Å [cuboctahedron]", "Ni2": "2 Mn at 2.49 Å, 6 Ni (2 at 2.49 and 4 at 2.58 Å) and 4 Zn at 2.51 Å [cuboctahedron]", "Zn": "8 Ni at 2.51 Å and 4 Zn at 2.58 Å [cuboctahedron]"}, "shortest_distances_of_other_pairs_Å": {"Mn–Zn": 3.41, "Mn–Mn": 3.65}, "lowest_mixture_of_other_formulas": [{"formula": "MnNi3", "space_group": "Pm-3m", "share_of_atoms": 0.5, "formation_energy_eV_per_atom": -0.203, "structure_is_from": "the Materials Project"}, {"formula": "NiZn", "space_group": "P4/mmm", "share_of_atoms": 0.5, "formation_energy_eV_per_atom": -0.254, "structure_is_from": "the Materials Project"}], "energy_above_that_mixture_meV_per_atom": 38}, "structure": {"cell": {"a": 3.654, "c": 13.666}, "sites": [["Mn", "2a", 0, 0, 0], ["Ni", "2b", 0, 0, 0.5], ["Ni", "8g", 0, 0.5, 0.1242], ["Zn", "4e", 0, 0, 0.2498]], "relaxed_in": "r²SCAN", "before_relaxation": {"source": "a calculated one from the Alexandria database", "space_group": "I4/mmm", "cell": {"a": 3.708, "c": 13.655}, "sites": [["Mn", "2a", 0, 0, 0], ["Ni", "2b", 0, 0, 0.5], ["Ni", "8g", 0, 0.5, 0.1236], ["Zn", "4e", 0, 0, 0.2502]]}}, "notes_on_the_results": {"notes": ["The relaxed crystal is itself among the listed phases, one from Alexandria."]}, "run_times": {"relaxation_and_ground_state": ["The learned potential PET-OMat, first guess at the structure, which DFT may not use (8 atoms): 9 s on 4 vCPUs (AMD EPYC).", "r²SCAN single point, 6 runs (spin-polarised): from 7 s (8 atoms, 100 k-points) to 21 s (8 atoms, 1,125 k-points) on 4 vCPUs, summing to 89 s.", "r²SCAN single point, 3 runs (16 atoms, spin-polarised): from 14 s (484 k-points) to 32 s (288 k-points, light settings) on 16 vCPUs (AMD EPYC), summing to 68 s.", "r²SCAN relaxation, 2 runs (spin-polarised, 6 steps): 9 s (8 atoms, 400 k-points) and 14 s (16 atoms, 196 k-points) on 16 vCPUs (AMD EPYC).", "r²SCAN single point with band energies (16 atoms, 484 k-points, bands at 141 k-points, spin-polarised): 17 s on 16 vCPUs (AMD EPYC).", "Together these used 35 vCPU-minutes."]}}